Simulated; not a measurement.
{"formula": "ScZr2Ru3", "space_group": "P4/mmm", "property": "electric field gradients and quadrupole couplings", "method": {"name": "r²SCAN", "program": "dft", "known_error": "In our tests on 74 crystals, 83 quadrupole couplings of various elements lay typically 10% from the measured ones, and within 25% four times in five, though small ones can be far off."}, "notes": ["The gradients are for atoms at rest. Vzz is the tensor's principal value of largest size. A coupling is the size of eQVzz/h, for the isotope's tabulated quadrupole moment Q (Stone, IAEA, INDC(NDS)-0833, 2021). A site's number counts its element's sites in the structure's order."], "caution": "Some of these results are doubtful; see the notes after them.", "values": {"sites": {"Sc": {"Vzz_1e21_V_per_m2": -0.04}, "Zr": {"Vzz_1e21_V_per_m2": null}, "Ru1": {"Vzz_1e21_V_per_m2": -0.65, "asymmetry": 0.0, "isotope": "101Ru", "quadrupole_coupling_size_MHz": 7.19, "highest_NQR_line_MHz": 2.16}, "Ru2": {"Vzz_1e21_V_per_m2": null}}}, "structure": {"cell": {"a": 3.242, "c": 9.71}, "sites": [["Sc", "1a", 0, 0, 0], ["Zr", "2g", 0, 0, 0.3295], ["Ru", "1d", 0.5, 0.5, 0.5], ["Ru", "2h", 0.5, 0.5, 0.169]], "relaxed_in": "r²SCAN", "starting_structure": "a calculated one from the Open Quantum Materials Database"}, "ground_state": {"method": "r²SCAN", "program": "dft", "energy_above_hull_meV_per_atom": 8, "magnetic_order": "none"}, "notes_on_the_results": {"notes": ["In 10²¹ V/m², Vzz comes out as +0.16 (asymmetry 0.00) at Zr and −0.31 (asymmetry 0.00) at Ru2. That isn't given as a value, since it changes much with the k-points.", "At Sc, a coarser mesh of k-points changes the gradient by 54%.", "At Ru1, a coarser mesh of k-points may change the gradient by up to a quarter, or by 0.04 × 10²¹ V/m² where it is small.", "At Sc the asymmetry comes out as 0.00, with Vzz along c, and 45Sc's coupling and highest NQR line as 0.186 and 0.04 MHz. Only Vzz is given as a value, and it shows only that the gradient is near zero, since in a metal so small a one may be mostly the k-mesh's noise.", "The remaining notes are on the crystal's structure and ground state.", "The crystal lies 8 meV per atom above another structure of this formula, one from Alexandria in space group P-3m1."]}, "run_times": {"this_property": ["r²SCAN single point with electric field gradients (6 atoms, 3,888 k-points): 14 s on 16 vCPUs (AMD EPYC).", "r²SCAN single point with electric field gradients (6 atoms, 1,800 k-points): 17 s on 4 vCPUs (AMD EPYC).", "Together these used 4.9 vCPU-minutes."]}}